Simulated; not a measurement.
{"formula": "Zr6Co2Al", "space_group": "Immm", "property": "altermagnetism and spin splitting", "method": {"name": "r²SCAN", "program": "dft", "known_error": "Its classing of a given order agreed with a second analysis for all 137 antiferromagnets in our tests, so it is as sure as the calculated order and structure."}, "notes": ["The remaining notes are on the crystal's structure and ground state.", "r²SCAN puts the magnetic metals Cr, Fe and Co too low in energy beside many of their compounds, so one that has been made can seem unstable, most of all where that element is among its competing phases."], "caution": "The crystal's structure or ground state is in some doubt; see the notes after the results.", "structure": {"cell": {"a": 8.547, "b": 8.606, "c": 9.635}, "sites": [["Zr", "8l", 0, 0.2983, 0.2334], ["Zr", "8m", 0.1961, 0, 0.1718], ["Zr", "8n", 0.2991, 0.3179, 0], ["Co", "4g", 0, 0.1568, 0], ["Co", "4i", 0, 0, 0.3686], ["Al", "2b", 0, 0.5, 0.5], ["Al", "2d", 0.5, 0, 0.5]], "relaxed_in": "r²SCAN", "starting_structure": "a calculated one from the Alexandria database"}, "values": {"is_altermagnet": false, "largest_spin_moment_within_a_sphere_μB": 0.58}, "ground_state": {"method": "r²SCAN", "program": "dft", "energy_above_hull_meV_per_atom": 95, "magnetic_order": "antiferromagnetic", "kind_of_order_is_decided_in_this_method": false}, "notes_on_the_results": {"notes": ["In the calculated order, spins are opposed in all of the Co1–Co1 pairs at 2.70 Å. An element's sites are numbered as they come in the structure. The real crystal's pattern can be another.", "It isn't an altermagnet, since an inversion takes one spin's atoms to the other's, which makes the two spins' bands the same at every k-point. None of the orders that were searched is one.", "The remaining notes are on the crystal's structure and ground state.", "The magnetic order is undecided, since the lowest states are too close to rank with confidence. DFT often gives a metal weak moments that the real one lacks, so this one's may not be real."]}}